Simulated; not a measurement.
{"formula": "La(SeO3)F", "space_group": "P2_1/c", "property": "effective masses", "method": {"name": "r²SCAN without spin–orbit coupling or phonons, as the bare bands' conductivity masses, averaged over each edge's carriers at 300 K", "program": "The DFT code and BoltzTraP2 26.3.1", "known_error": "We have no test on bands as narrow as its holes', whose masses depend strongly on the functional, and whose real carriers often hop as small polarons, while in our tests the electrons' masses of 12 semiconductors were 8% off HSE06's."}, "notes": ["A carrier's mass is the harmonic mean over directions.", "The distance to the next band is the least at one k-point, among the states within 0.1 eV of the edge.", "Coordinates of k are in the reciprocal axes of the conventional cell.", "The remaining notes are on the crystal's structure and ground state.", "A crystal with this formula and space group has been made, but this one began from another, predicted structure, and needn't have the same arrangement of atoms.", "The gap in r²SCAN is typically 20 to 30% too narrow, by our tests."], "caution": "Some of these results are doubtful; see the notes after them.", "structure": {"cell": {"a": 6.918, "b": 7.191, "c": 7.596, "beta": 102.03}, "sites": [["La", "4e", 0.1521, 0.129, 0.3181], ["Se", "4e", 0.3481, 0.6101, 0.2874], ["O", "4e", 0.1807, 0.0389, 0.6523], ["O", "4e", 0.1817, 0.7113, 0.7804], ["O", "4e", 0.4922, 0.6772, 0.1457], ["F", "4e", 0.1732, 0.1111, 0.0135]], "relaxed_in": "r²SCAN", "starting_structure": "a guess, made by putting other elements into another crystal's structure, and relaxing or resizing it with learned potentials"}, "values": {"electron_mass_mₑ": 2.6, "electron_masses_by_direction_mₑ": {"at 2° from the normal to the bc plane": 1.5, "along b": 3.5, "at 2° from c": 5.1}, "electron_density_of_states_mass_mₑ": 5.0, "effective_density_of_conduction_states_at_300_K_per_cm3": 2.8e+20, "conduction_bottom_at": "zone-boundary point k = (0, 0.5, 0.5)", "distance_to_the_next_conduction_band_eV": 0.0, "hole_mass_mₑ": 5.1, "hole_masses_by_direction_mₑ": {"at 4° from the normal to the ab plane": 2.8, "along b": 8.4, "at 4° from a": 8.8}, "hole_density_of_states_mass_mₑ": 9.5, "effective_density_of_valence_states_at_300_K_per_cm3": 7.3e+20, "valence_top_at": "near k = (0.2, 0, 0.33)", "distance_to_the_next_valence_band_eV": 0.0}, "ground_state": {"method": "r²SCAN", "program": "dft", "energy_above_hull_meV_per_atom": 22, "magnetic_order": "none"}, "notes_on_the_results": {"notes": ["Two bands meet at the conduction bottom, to within 5 meV.", "HSE06 puts the valence top near k = (0.14, 0.03, −0.16), so the holes' masses may differ from these.", "The remaining notes are on the crystal's structure and ground state.", "Another structure of this formula, one from the Materials Project in space group P2_1/c too but with its atoms arranged differently, lies 18 meV per atom below the crystal."]}, "run_times": {"this_property": ["r²SCAN single point with band energies, 6 runs (24 atoms, 24 k-points): from 12 s (bands at 108 k-points) to 80 s (bands at 280 k-points) on 16 vCPUs, summing to 4.5 min.", "r²SCAN single point with band energies (24 atoms, 24 k-points, bands at 1 k-point): 12 s on 4 vCPUs (Intel Xeon).", "BoltzTraP2, band interpolation and Boltzmann transport (24 atoms, 10 bands, 654 irreducible k-points): 26 s on 4 vCPUs (AMD EPYC).", "Together these used 74 vCPU-minutes."]}}